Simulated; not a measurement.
{"formula": "MoTe2", "space_group": "P-6m2", "property": "doping limits", "method": {"name": "r²SCAN+rVV10 supercells of the charged native defects, at one k-point, corrected for their size, and set against HSE06's band edges", "program": "VASP 6.6.1, with our DFT code for the band edges and the permittivity, and pydefect 0.10.1 for the correction", "known_error": "Where two crystals' limits differed by 0.75 eV or more, the one with the lower value had reached the higher measured carrier density in 26 of 26 p-type pairs, mostly against three oxides, and 36 of 47 n-type ones, and in wide gaps the limits can be too hopeful by 0.7 eV or more."}, "notes": ["The limits are from vacancies of Mo and Te; interstitial Mo and Te; the antisites Te on Mo and Mo on Te. Net charges are in brackets, with any spin. With its electrons paired, each is taken at its usual charges, or, if it has none, at growing charges of both signs, up to one that is too great for it, and beyond 4 only as far as its ions' full charges lead. Unpaired electrons are tried where one of those states has a level for them. A listed state needn't be the defect's stable one anywhere in the gap, and at a high charge may include carriers that the host traps beside it. The supercell has 81 atoms, and its images lie 10.6 Å apart. There, at one mean-value k-point, away from Γ, VASP relaxed 88 defect structures with PBEsol, and then, with r²SCAN+rVV10, each defect's best at each charge that it held. A relaxation stops, often at its first step in the second functional, once it is predicted to gain under 4 meV more in the first or 8 meV in the second, and that gain is counted. One that runs out of steps may have up to 50 meV left. The size correction (after Kumagai and Oba) uses a static permittivity of 7.2 to 19.6 by axis.", "A limit is the Fermi level at which the first of these native defects costs nothing, and says nothing of whether a dopant dissolves or is shallow.", "The remaining notes are on the crystal's structure and ground state.", "Without spin–orbit coupling, a narrow gap in r²SCAN+rVV10 of a compound of Sb, Te, Hg or Tl can be too wide as well as too narrow."], "structure": {"cell": {"a": 3.54, "c": 22.015}, "sites": [["Mo", "1a", 0, 0, 0], ["Mo", "2h", "1/3", "2/3", 0.3222], ["Te", "2g", 0, 0, 0.2406], ["Te", "2g", 0, 0, 0.4037], ["Te", "2h", "1/3", "2/3", 0.0815]], "relaxed_in": "r²SCAN+rVV10", "starting_structure": "a calculated one from the Alexandria database"}, "values": {"host_band_gap_eV": 1.28, "p_type_limit_above_valence_band_eV": -1.4, "n_type_limit_below_conduction_band_eV": -0.39, "growth_for_these_limits": "the best for each doping", "are_only_lower_bounds": true}, "ground_state": {"method": "r²SCAN+rVV10", "program": "our DFT code", "energy_above_hull_meV_per_atom": 11, "magnetic_order": "none"}, "notes_on_the_results": {"notes": ["Aligned by the mean electrostatic potential, HSE06's valence-band top lies 0.21 eV below r²SCAN+rVV10's, and its conduction-band bottom 0.13 eV above r²SCAN+rVV10's, whose gap is 0.94 eV with the supercell's settings. These values leave out spin–orbit coupling, which narrows the ground state's gap by 0.02 eV. The chemical potentials are bounded by the crystal's competing phases, calculated in our DFT code with r²SCAN+rVV10 at 0 K. Any lower form of its own formula is ignored.", "p-type limit: −1.40 eV, counted from the valence-band top into the gap, and so inside the band. Only with the Fermi level there would interstitial Mo (2+, spin 2) and Te on Mo (2+, spin 1) cost nothing. This is in the growth that favours p-type doping most, with chemical potentials, counted from the elements at 0 K, of −0.84 eV for Mo and −0.02 eV for Te.", "In that growth, with the Fermi level at the valence-band top, the formation energies, in the order in which the donors would pin it, are 2.79 eV for interstitial Mo (2+, spin 2), 2.79 eV for Te on Mo (2+, spin 1), 4.04 eV for Mo on Te (2+), 2.97 eV for Te on Mo (+, spin 1/2), 3.82 eV for interstitial Mo (+, spin 3/2) and 4.62 eV for Mo on Te (+, spin 1/2). Interstitial Mo (2+, spin 2) has 6 Te at 2.82 to 3.07 Å.", "n-type limit: −0.39 eV, counted from the conduction-band bottom into the gap, and so inside the band. Only with the Fermi level there would the Mo vacancy (4−, spin 1) cost nothing. This is in the growth that favours n-type doping most, with chemical potentials, counted from the elements at 0 K, of −0.27 eV for Mo and −0.31 eV for Te, in equilibrium with solid Mo₃Te₄ from the Materials Project.", "In that growth, with the Fermi level at the conduction-band bottom, the formation energies, in the order in which the acceptors would pin it, are 1.56 eV for the Mo vacancy (4−, spin 1), 1.93 eV for the Mo vacancy (3−, spin 1/2), 1.52 eV for interstitial Te (2−), 2.05 eV for the Te vacancy (2−), 2.33 eV for the Mo vacancy (2−, spin 1), 3.28 eV for Te on Mo (2−), 3.82 eV for Mo on Te (2−), 2.14 eV for the Te vacancy (−, spin 1/2), 2.16 eV for interstitial Te (−, spin 1/2), 2.79 eV for the Mo vacancy (−, spin 3/2), 3.59 eV for Te on Mo (−, spin 1/2) and 3.68 eV for Mo on Te (−, spin 1/2). Where a defect costs more at a greater charge, by these energies it never takes that charge with the Fermi level in the gap. Around the Mo vacancy (4−, spin 1), its 6 nearest Te (at first 2.72 Å away) move by up to 0.2 Å inwards.", "The Te vacancy (2+), the Te vacancy (+), interstitial Mo (4+), interstitial Mo (3+), Te on Mo (4+), Te on Mo (3+), Mo on Te (4+) and Mo on Te (3+) are left out, since each doesn't hold that charge here, and takes electrons from the valence band or from distant atoms. The Mo vacancy (5−), Te on Mo (4−), Te on Mo (3−), Mo on Te (4−) and Mo on Te (3−) are left out, since each doesn't hold that charge here, and gives electrons to the conduction band or to distant atoms. Whether a defect holds a charge was tested only in PBEsol or r²SCAN, so a state that is left out might be held with the Fermi level between r²SCAN's band edge and HSE06's. Both limits lie beyond r²SCAN's own band edges, so such a state could pin the Fermi level sooner. One of the runs for Mo on Te (2−) gave no usable energy, so a cheaper form may have been missed. A hole or an electron in a wide orbital that is made of a band's own states is taken to move with that band's edge from r²SCAN to HSE06. The formation energies above include that change, which is 0.21 eV for Te on Mo (2+, spin 1), 0.26 eV for the Mo vacancy (4−, spin 1) and 0.26 eV for Mo on Te (2−). Far inside a band, a charge state that wasn't calculated can form first. So may one that the defect doesn't hold at the band's edge. Such a limit can therefore be too hopeful, by up to about 1 eV.", "A separate study of the Mo vacancy found a state at a charge of +2 that isn't counted here. In the same growth it would put the p-type limit at −0.96 eV, so the one that is given may be too hopeful.", "The remaining notes are on the crystal's structure and ground state.", "The crystal lies 11 meV per atom above another structure of this formula, a measured one (COD 9009147) in space group P6_3/mmc."]}, "run_times": {"this_property": ["Our DFT code, r²SCAN single point, 2 runs (9 atoms): 6 s (49 k-points) and 12 s (242 k-points) on 4 vCPUs (AMD EPYC).", "Our DFT code, r²SCAN single point with band energies, 3 runs (9 atoms): from 11 s (128 k-points, bands at 4 k-points) to 22 s (162 k-points, bands at 75 k-points) on 4 vCPUs (AMD EPYC), summing to 47 s.", "Our DFT code, HSE06 single point with band energies (9 atoms, 128 k-points, bands at 3 k-points): 1.9 min on 16 vCPUs (AMD EPYC).", "Our DFT code, HSE06 single point (9 atoms, 128 k-points): 57 s on 16 vCPUs (AMD EPYC).", "Our DFT code, r²SCAN DFPT Γ-point phonons, permittivity and Born charges with their ground state (9 atoms, 162 k-points, further k-points of its own for the field's response): 67 s on 16 vCPUs (AMD EPYC).", "pydefect, finite-size charge corrections, 116 runs: 2 to 11 s each on 4 vCPUs, summing to 7.0 min.", "Its runs, timed or not, include those on the perfect crystal, and any on an element, but not those behind its hull of competing phases."]}}